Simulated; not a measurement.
{"formula": "BaGeTeO6", "space_group": "P312", "property": "point defect", "of": {"defect": "Ba vacancy"}, "method": {"name": "HSE06 supercell at one k-point, with the atoms held where r²SCAN left them after a search in PBEsol, and corrected for its size", "program": "VASP 6.6.1, with our DFT code for the band gap and the permittivities, and pydefect 0.10.1 for the correction", "known_error": "This sort of defect wasn't checked systematically, but donors' levels deeper than 0.1 eV were 0.3 eV from measured ones on average, and anion vacancies' 0.5 eV; it binds localised holes less deeply than our study in r²SCAN, by up to 2 eV in the widest gaps."}, "notes": ["Charges from +4 to −2 were calculated, in a supercell of 72 atoms whose images lie 10.2 Å apart. There, at one mean-value k-point, away from Γ, VASP relaxed 40 defect structures with PBEsol, and then, with r²SCAN, the best at each charge that the defect held. A relaxation stops, often at its first step in the second functional, once it is predicted to gain under 4 meV more in the first or 8 meV in the second, and that gain is counted. One that runs out of steps may have up to 50 meV left. The size correction (after Kumagai and Oba) uses a static permittivity of 7.8 to 10.6 by axis.", "VASP then ran HSE06 on six of the defect's structures and on the perfect cell, with the atoms held. Those are the states that were stable in r²SCAN or might become so, and the hybrid hasn't tested any other charge. The valence-band top is the perfect cell's highest level, moved by r²SCAN's step from its k-point to the true top, and the gap of 5.0 eV is HSE06's by our DFT code. These values leave out spin–orbit coupling, which hardly changes the ground state's gap.", "Only the nearest neighbours are listed, so longer bonds may be left out.", "The remaining notes are on the crystal's structure and ground state.", "The gap in r²SCAN is typically 20 to 30% too narrow, by our tests."], "caution": "Some of these results are doubtful; see the notes after them.", "structure": {"cell": {"a": 5.11, "c": 5.848}, "sites": [["Ba", "1a", 0, 0, 0], ["Ge", "1d", "1/3", "2/3", 0.5], ["Te", "1f", "2/3", "1/3", 0.5], ["O", "6l", 0.0039, 0.3885, 0.6856]], "relaxed_in": "r²SCAN", "starting_structure": "a calculated one, made by putting other elements into a structure from the Materials Project or the Crystallography Open Database and relaxing it with the learned potential PET-OMat"}, "values": {"host_band_gap_eV": 5.03, "stable_charges": null, "transition_levels": [{"charges": "+4/+3", "above_valence_band_eV": 0.7, "below_conduction_band_eV": 4.32}, {"charges": "+3/-2", "above_valence_band_eV": null, "below_conduction_band_eV": null}]}, "ground_state": {"method": "r²SCAN", "program": "our DFT code", "energy_above_hull_meV_per_atom": 0, "magnetic_order": "none"}, "notes_on_the_results": {"notes": ["As the Fermi level rises through the gap, the defect's charge seems to go from +4 to +3, then −2. (+4/+3) lies 0.70 eV above the valence-band top and 4.32 eV below the conduction-band bottom. (+3/−2) isn't settled: at a charge of +2, a further electron may well be held like the one before it, but this method can't show by how much. Whatever that state's energy, the charges +3 and +1 cross 1.77 eV above the valence-band top and 3.25 eV below the conduction-band bottom. The charge of −2 may not be stable at all, since the state at a charge of +2 may lie lower.", "Counting from the valence-band top, the study from r²SCAN's energies, in the same gap, has (+4/+3) at 0.67 eV; (+3/−1) unsettled at 1.39 eV; (−1/−2) at 1.94 eV. That study's energy at a charge of −1 isn't plain r²SCAN's, whose self-interaction tends to spread a carrier. The trapped hole's energy is taken from its orbital, as calculated in the same structure without that carrier.", "At a charge of −2, its 6 nearest O (at first 2.70 Å away) move by under 0.05 Å on average. At a charge of +3, with one unpaired electron and 94% of the atoms' spin on three O, one O atom nearby moves 2.4 Å, into the empty site, and then has 1 O at 1.20 Å, while one other O atom moves 2.1 Å towards the site. At a charge of +4, one O atom nearby moves 2.4 Å, into the empty site, and then has 1 O at 1.27 Å, while one other O atom moves 2.3 Å towards the site.", "At a charge of +3, HSE06 leaves a force of 2.0 eV/Å, net of any in the perfect cell, on an atom, so that state might gain up to some tenths of an eV by relaxing. With self-interaction taken out, the study in r²SCAN traps a hole 1.94 eV from the valence-band top, at a charge of −1. Methods can differ by half an eV or more on such a carrier, even on one structure.", "At a charge of +4 at least one starting structure didn't settle, or rearranged the whole cell, and is left out. At a charge of 0 or above, the vacancy's holes can bond the anions around it in many ways. So further starting structures brought those anions together, or moved one towards the empty site. The most promising new structures, if any, were also relaxed in r²SCAN, and count where it finds them clearly lower. A still lower one isn't ruled out.", "These further numbers aren't settled. By HSE06's own states, at +4, +3, +1, 0, −1 and −2, (+3/−2) lies 1.53 eV above the valence-band top.", "In the study in r²SCAN, the last hole at a charge of +4 is bound hardly more deeply, if at all, than one that traps itself in the perfect crystal, which gains 0.95 eV with its self-interaction avoided. So it may belong or pass to the host, and that charge may not be stable. HSE06 often makes so wide a gap too narrow, by a few tenths of an eV or, in the widest, by over 2 eV, so levels may lie further from one edge or both than is given, and one just inside the true gap may be missed.", "Another form of this crystal is 3 meV per atom lower, so this one may be unstable to a distortion that this supercell can't hold."]}, "run_times": {"this_property": ["Our DFT code, r²SCAN single point (9 atoms, 81 k-points): 8 s on 4 vCPUs (Intel Xeon).", "Our DFT code, HSE06 single point with band energies (9 atoms, 4×4×4 k-mesh, bands at 1 k-point): 23 s on 16 vCPUs (AMD EPYC).", "Our DFT code, r²SCAN single point with band energies (9 atoms, 180 k-points, bands at 4 k-points): 15 s on 4 vCPUs (AMD EPYC).", "Our DFT code, r²SCAN DFPT Γ-point phonons, permittivity and Born charges with their ground state (9 atoms, 81 k-points, further k-points of its own for the field's response): 20 s on 16 vCPUs (AMD EPYC).", "pydefect, finite-size charge corrections, 52 runs: 2 to 3 s each on 4 vCPUs, summing to 1.9 min.", "Its runs, timed or not, include those on the perfect crystal, and the semilocal search for the defect's structures."]}}